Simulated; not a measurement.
{"formula": "C3H6S4", "space_group": "P2_1/c", "property": "spin–orbit splittings at the band edges", "method": {"name": "r²SCAN with spin–orbit coupling", "program": "dft", "known_error": "In our tests on 11 semiconductors with no atom heavier than tellurium, r²SCAN's split-off energies were typically 5% under the measured ones (in Carrier and Wei, arXiv:cond-mat/0403409), while its gaps are usually too narrow, and its spin splittings have had only one test against measurement (Sakano et al., arXiv:1205.3005)."}, "notes": ["The bands, and so the gap, were made self-consistent with spin–orbit coupling, with no atom moved.", "The crystal has an inversion, which with time reversal keeps every level twofold, so no band's spins are split.", "Coordinates of k are in the reciprocal axes of the conventional cell.", "The remaining notes are on the crystal's structure and ground state.", "In a crystal of molecules, the gap in r²SCAN+rVV10 was typically 35 to 45% narrower than by G₀W₀ in our tests."], "structure": {"cell": {"a": 10.93, "b": 5.143, "c": 13.611, "beta": 125.39}, "sites": [["C", "4e", 0.0697, 0.2112, 0.4099], ["C", "4e", 0.2841, 0.0199, 0.6416], ["C", "4e", 0.4167, 0.736, 0.0443], ["H", "4e", -0.0041, 0.1247, 0.8591], ["H", "4e", 0.0042, 0.033, 0.387], ["H", "4e", 0.2251, 0.6634, 0.1018], ["H", "4e", 0.3176, 0.0284, 0.7342], ["H", "4e", 0.4044, 0.5774, 0.5764], ["H", "4e", 0.514, 0.7428, 0.0407], ["S", "4e", 0.1602, 0.2055, 0.0656], ["S", "4e", 0.1889, 0.1694, 0.3569], ["S", "4e", 0.2437, 0.7125, 0.8892], ["S", "4e", 0.4536, 0.0231, 0.6457]], "relaxed_in": "r²SCAN+rVV10", "starting_structure": "a measured one from the Crystallography Open Database"}, "values": {"r²SCAN_gap_without_the_coupling_eV": 2.99, "r²SCAN_gap_with_the_coupling_eV": 2.99, "valence_top_at": "near k = (0.5, 0.31, 0)", "conduction_bottom_at": "near k = (0.42, 0.5, 0.08)", "valence_spin_splitting_meV": 0, "valence_spin_splitting_coefficient_α_eV_Å": 0, "conduction_spin_splitting_meV": 0, "conduction_spin_splitting_coefficient_α_eV_Å": 0}, "ground_state": {"method": "r²SCAN+rVV10", "program": "dft", "energy_above_hull_meV_per_atom": 104, "magnetic_order": "none"}, "notes_on_the_results": {"notes": ["Without the coupling, neither edge is a threefold level that lies clear of the other bands, so no split-off energy is given.", "The remaining notes are on the crystal's structure and ground state.", "Its volume ends 6% smaller than in the measured structure from which it began. The calculation leaves out thermal and zero-point expansion."]}, "run_times": {"this_property": ["r²SCAN single point, 2 runs (52 atoms): 6 s (18 k-points) and 18 s (72 k-points) on 16 vCPUs (Intel Xeon).", "r²SCAN single point with band energies, 3 runs (52 atoms, 18 k-points): from 15 s (bands at 48 k-points) to 29 s (bands at 43 k-points) on 16 vCPUs (Intel Xeon), summing to 63 s.", "r²SCAN+SOC single point with band energies (52 atoms, 18 k-points, with a search for the band edges over many further k-points): 68 s on 16 vCPUs (Intel Xeon).", "Together these used 41 vCPU-minutes."]}}